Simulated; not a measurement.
{"formula": "CrRh6Ir2", "space_group": "C2/m", "property": "Mössbauer parameters", "of": {"nucleus": "193Ir"}, "method": {"name": "r²SCAN", "program": "dft", "known_error": "These runs use the DFT code's usual PAW data, as the ground state did."}, "notes": ["The hyperfine field rests on the calculated magnetic order, leaves out its orbital and dipolar parts, which can be as large, and isn't given as a value. It has hardly been tested at this nucleus, and may be several times off.", "Spin–orbit coupling is left out, which can move the gradients at and beside Ir. In our tests it moved some heavy elements' by next to nothing, and Bi's in Bi₂Se₃ by over half.", "The gradients are those of the magnetic state, whose order, uneven filling of the orbitals or slight distortion can give a site a gradient or an asymmetry that the structure's symmetry forbids.", "The remaining notes are on the crystal's structure and ground state.", "r²SCAN puts the magnetic metals Cr, Fe and Co too low in energy beside many of their compounds, so one that has been made can seem unstable, most of all where that element is among its competing phases.", "r²SCAN can give a metal moments that are too large, or that the real one lacks, and can choose the wrong order."], "values": {"sites": {"Ir": {"isomer_shift_mm_per_s": 0.77, "quadrupole_splitting_mm_per_s": 0.64, "Vzz_1e21_V_per_m2": 4.13, "asymmetry": 0.02, "Vzz_axis": "at 44° to its shortest bond (to Rh)", "contact_hyperfine_field_T": null}}}, "structure": {"cell": {"a": 13.993, "b": 2.697, "c": 6.73, "beta": 103.3}, "sites": [["Cr", "2a", 0, 0, 0], ["Rh", "4i", 0.0731, 0, 0.6684], ["Rh", "4i", 0.2565, 0, 0.3279], ["Rh", "4i", 0.338, 0, 0.0021], ["Ir", "4i", 0.4084, 0, 0.6735]], "relaxed_in": "r²SCAN", "starting_structure": "a calculated one from the Alexandria database"}, "ground_state": {"method": "r²SCAN", "program": "dft", "energy_above_hull_meV_per_atom": 30, "magnetic_order": "antiferromagnetic"}, "notes_on_the_results": {"notes": ["The parameters are for atoms at rest. Velocities are for the γ ray of 73 keV. The splitting has the sign of eQVzz, for the ground level's tabulated quadrupole moment Q of +751 mb (Stone, IAEA, INDC(NDS)-0833, 2021).", "At Ir, a coarser mesh of k-points changes the quadrupole splitting by 0.04 mm/s.", "At Ir the calculation gives a contact hyperfine field of size 1.4 T.", "By Löwdin's projections in the DFT code, Ir's d orbitals hold 7.85 electrons, and dxy + dx²−y² − (dxz + dyz)/2 − dz² is +0.08, with z along the axis of Vzz. These counts move charge from anions to cations, so they compare only between sites with like neighbours, and to about 0.03 electron. A positive imbalance makes Vzz more positive, but uneven p orbitals, which aren't counted, often outweigh it.", "The isomer shift is against Ir metal, from the density at the nucleus by a straight line that is fitted to the measured shifts of 7 sites. So few sites make the known error itself unsure, and five of them are complex ions, which we calculated in salts of our own choice."]}, "run_times": {"this_property": ["r²SCAN single point with electric field gradients (18 atoms, 832 k-points, spin-polarised): 5.5 min on 60 vCPUs (Intel Xeon).", "r²SCAN single point with electric field gradients on a coarser k-mesh as a check (18 atoms, 360 k-points, spin-polarised): 2.4 min on 16 vCPUs (Intel Xeon).", "r²SCAN single point (18 atoms, 360 k-points, spin-polarised): 2.0 min on 16 vCPUs (AMD EPYC).", "Together these used 6.6 vCPU-hours."]}}